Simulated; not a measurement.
{"formula": "YMoN3", "space_group": "Cmcm", "property": "lattice thermal conductivity", "of": {"temperature_K": 300}, "method": {"name": "the phonons' Boltzmann equation with three-phonon, four-phonon and isotope scattering, and wave-like tunnelling between branches, on forces from r²SCAN", "program": "The DFT code, phono3py 4.13 and FourPhonon 1.3, with our own scripts for the force constants", "known_error": "In our test of r²SCAN near 300 K on 44 crystals that are bonded in three dimensions, it lay typically 13% above single crystals' measured values and 50% above polycrystals', and one in ten was off by a factor of 2."}, "notes": ["The conductivity is a mean over directions, for the perfect lattice as it is at 0 K, whether or not that survives to this temperature.", "The force constants were fitted to the forces in 128 randomly displaced supercells, with Born charges found by perturbation theory with r²SCAN.", "The strongest bonds set the cubic forces' share, which says little of a loosely held atom.", "The carriers' medians are weighted by the heat that each mode carries, and that of the free path needn't be the product of the other two. These medians follow whichever modes still carry the heat, so more scattering can raise them.", "The carriers' speed along a direction is only its part that way, and the figures that name no direction are of the mean.", "Branches are counted from the lowest at each wavevector.", "The phonons' mesh has 810 wavevectors, and a listed mode's share of the heat is that of all its equivalent wavevectors together. The modes nearest Γ also stand for the longer waves that the mesh misses, so their shares, and those of the lowest frequencies, depend on the mesh.", "Tunnelling between branches is in the conductivity, and is left out of the shares of the heat and of the medians.", "The grains' walls are taken to scatter every phonon. The values by axis within one grain include tunnelling.", "The crystal is taken as perfectly ordered, and any mixing of its elements on one kind of site, as in a solid solution, would usually lower the conductivity, and greatly if their masses differ widely.", "An element's sites are numbered in the order in which the structure lists them.", "Wavevectors q are in the reciprocal axes of the conventional cell. After ≡ comes the shortest equivalent one."], "values": {"conductivity_W_per_m_K": 14, "conductivity_by_axis_W_per_m_K": {"a": 20, "b": 7.5, "c": 14}, "isotopically_pure_conductivity_W_per_m_K": 14, "conductivity_in_100_nm_grains_W_per_m_K": 8.5, "conductivity_by_axis_within_one_100_nm_grain_W_per_m_K": {"a": 12, "b": 4.0, "c": 8.9}, "frequency_below_which_heat_is_carried_in_100_nm_grains_cm-1": {"50%": 117, "90%": 332}, "percent_of_heat_by_the_lowest_three_branches_in_100_nm_grains": 50, "lattice_thermal_diffusivity_mm2_per_s": 6.2, "isochoric_heat_capacity_MJ_per_m3_K": 2.26, "heat_carriers": {"median_free_path_nm": 48, "median_speed_km_per_s": 3.4, "median_lifetime_ps": 12, "percent_of_heat_capacity_that_carries_half_the_heat": 1.4}, "heat_carriers_along_the_best_direction": {"median_speed_km_per_s": 2.9, "median_lifetime_ps": 10, "percent_of_heat_capacity_that_carries_half_the_heat": 1.2}, "heat_carriers_along_the_worst_direction": {"median_speed_km_per_s": 2.5, "median_lifetime_ps": 15, "percent_of_heat_capacity_that_carries_half_the_heat": 0.27}, "frequency_below_which_heat_is_carried_cm-1": {"50%": 82, "90%": 224}, "percent_of_heat_by_frequency_cm-1": {"0 to 50": 30, "50 to 100": 29, "100 to 150": 18, "150 to 200": 10, "200 to 250": 4, "250 to 300": 1, "300 to 350": 1, "350 to 400": 1, "over 400": 5}, "percent_of_heat_by_branch": {"1": 20, "2": 26, "3": 20, "4": 5, "5": 4, "6": 4, "7 to 30": 20}, "modes_that_carry_the_most_heat": [{"branch": 3, "at": "q = (1/15, 0, 0)", "equivalent_wavevectors": 2, "frequency_cm-1": 47, "speed_km_per_s": 7.1, "lifetime_ps": 71, "percent_of_heat": 3.3}, {"branch": 2, "at": "q = (0, 1/3, 0)", "equivalent_wavevectors": 2, "frequency_cm-1": 29, "speed_km_per_s": 3.3, "lifetime_ps": 210, "percent_of_heat": 2.9}, {"branch": 3, "at": "q = (0, 0, 1/9)", "equivalent_wavevectors": 2, "frequency_cm-1": 45, "speed_km_per_s": 7.1, "lifetime_ps": 68, "percent_of_heat": 2.9}, {"branch": 2, "at": "q = (1/15, 0, 1/9)", "equivalent_wavevectors": 4, "frequency_cm-1": 38, "speed_km_per_s": 4.1, "lifetime_ps": 110, "percent_of_heat": 2.9}, {"branch": 1, "at": "q = (1/15, 0, 0)", "equivalent_wavevectors": 2, "frequency_cm-1": 24, "speed_km_per_s": 3.8, "lifetime_ps": 190, "percent_of_heat": 2.5}, {"branch": 1, "at": "q = (0, 1/3, 1/9)", "equivalent_wavevectors": 4, "frequency_cm-1": 37, "speed_km_per_s": 3.5, "lifetime_ps": 89, "percent_of_heat": 2.0}, {"branch": 3, "at": "q = (1/15, 0, 1/9)", "equivalent_wavevectors": 4, "frequency_cm-1": 62, "speed_km_per_s": 6.6, "lifetime_ps": 28, "percent_of_heat": 1.9}, {"branch": 2, "at": "q = (0, 0, 1/9)", "equivalent_wavevectors": 2, "frequency_cm-1": 23, "speed_km_per_s": 3.7, "lifetime_ps": 150, "percent_of_heat": 1.8}], "heat_capacity_weighted_anharmonic_linewidth_percent_of_frequency": 1.4, "cubic_forces_at_classical_thermal_displacements_percent_of_harmonic": 12, "four_phonon_percent_of_heat_carrying_phonons_scattering": 3, "tunnelling_percent_of_conductivity": 2}, "structure": {"cell": {"a": 3.435, "b": 13.099, "c": 6.018}, "sites": [["Y", "4c", 0, 0.1839, 0.25], ["Mo", "4c", 0, 0.4283, 0.25], ["N", "4c", 0, 0.9964, 0.25], ["N", "8f", 0, 0.3401, 0.0191]], "relaxed_in": "r²SCAN", "starting_structure": "a calculated one from the Alexandria database"}, "ground_state": {"method": "r²SCAN", "program": "dft", "energy_above_hull_meV_per_atom": 16, "magnetic_order": "none"}, "notes_on_the_results": {"notes": ["The conductivity would be 3% higher without four-phonon scattering, and 2% lower in the relaxation-time approximation.", "Our own correction for the longest sound waves, which phono3py's mesh samples poorly, gives 12% of the conductivity.", "By the fitted force constants, the lowest optical mode at Γ is 95 cm⁻¹, moving the atoms mostly along a, with 74% of its kinetic energy on Mo, 15% on N (11% on N1) and 12% on Y; and the lowest mode of the waves that double the cell, at the zone-boundary point q = (1, 0, 0) ≡ (0, 1, 0), is 72 cm⁻¹, moving the atoms mostly along a, with 47% of its kinetic energy on Mo, 37% on Y and 16% on N (10% on N2). A mode can be low because its atoms are heavy, so these shares needn't show which atom is held most loosely.", "A separate calculation of its harmonic spectrum, by frozen waves, found no imaginary mode at its own wavevectors.", "The remaining notes are on the crystal's structure and ground state.", "The crystal lies 16 meV per atom above another structure of this formula, one from the Materials Project in space group C2/c.", "At its size, the gap in r²SCAN is typically 20 to 40% too narrow, by our tests, and can be under half the real one."]}, "run_times": {"this_property": ["Drawing of randomly displaced supercells: 2 s on 4 vCPUs (AMD EPYC).", "r²SCAN single point, 66 runs: from 12 s (30 atoms, 12 k-points) to 25 s (40 atoms, 12 k-points) on 4 vCPUs (AMD EPYC), summing to 21 min.", "r²SCAN single point, 66 runs: from 5 s (50 atoms, 9 k-points) to 17 s (50 atoms, 3×3×3 k-mesh) on 16 vCPUs (AMD EPYC), summing to 10 min.", "r²SCAN DFPT permittivity and Born charges with their ground state (10 atoms, 162 k-points, further k-points of its own for the field's response): 20 s on 16 vCPUs (AMD EPYC).", "phono3py and FourPhonon, phonon Boltzmann transport with three-phonon scattering and randomly sampled four-phonon processes, after a fit of force constants to given forces (10 atoms, 810 three-phonon q-points): 3.2 min on 16 vCPUs (AMD EPYC).", "Together these used 5.2 vCPU-hours."]}}